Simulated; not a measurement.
{"formula": "NdVO3", "space_group": "P-1", "property": "relaxed structure and formation energy", "method": {"name": "r²SCAN+U (U = 1 eV on V)", "program": "our DFT code", "known_error": "On oxides and halides with a U in our tests, it missed measured formation enthalpies by 0.03 eV per atom and volumes by 1% on average. Its competing phases and elements may have used any of our builds. Put on one zero, their energies agreed within 0.13 meV per atom in nine of ten, but about one magnetic run in fifty ended in another state."}, "notes": ["A learned potential took the relaxation's first steps, and DFT finished it. No distortion of lower symmetry was looked for, except any that an order of spins or orbitals brings, so the crystal may be unstable against one.", "The hull is built from a list of measured and predicted phases of these elements, in the same method. Most of those were relaxed by a learned potential and then loosely by DFT, which in a few left the potential's cell as it was.", "The energies of the metals with a U, and of O₂, F₂ and Cl₂, each have a shift that is fitted to measured formation enthalpies.", "A label such as Nd1 counts that element's sites, in the structure's order.", "The formation energy is relative to double hcp Nd, V's fitted energy and O₂'s fitted energy.", "Nd is calculated as trivalent, with its 4f electrons held in the core, so their moment and levels are left out. Its PAW file is pslibrary's, regenerated with an added f projector that was set by agreement with VASP.", "Holding 4f in the core leaves false steps in formation energy from one lanthanide to the next. In our tests against measurement, and relative to La₂O₃, the sesquioxides in plain r²SCAN are bound too weakly by 0.4 eV for each Pr, 0.25 for Nd and 0.1 for Sm, and too strongly by up to 0.1 for Tb to Er and 0.2 for Tm. Gd's and Lu's, with 4f in the valence, are 0.15 and 0.2 too weak on that scale. The steps are smaller in alloys. The energy above the hull mostly cancels these steps. A frozen 4f shell overstates the lanthanides' contraction. In our r²SCAN tests against measured cells, insulators' volumes were typically 2% too large with Pr or Nd and 1 to 2% too small with Dy to Tm, against 0.5% too large with Y, La or Lu.", "Its gap is called direct or indirect in the zone of the magnetic cell, which is twice as large as the crystal's primitive cell and folds its bands.", "In our tests on oxides, the gap in r²SCAN with a U missed measured ones by 0.5 eV on average, and was about as often too wide as too narrow.", "r²SCAN+U can choose the wrong magnetic order, or give one to a crystal that really has none.", "With a U, an order of the d orbitals can distort a crystal far more than it really does."], "caution": "Some of these results are doubtful; see the notes after them.", "values": {"formation_energy_eV_per_atom": -3.219, "energy_above_hull_meV_per_atom": 0, "band_gap_eV": 1.37, "gap_is_direct": true, "least_direct_gap_eV": 1.37, "density_g_per_cm3": 6.79, "volume_Å3_per_atom": 11.9, "magnetic_order_without_4f_moments": "antiferromagnetic", "kind_of_order_is_decided_in_this_method": true, "net_moment_without_4f_moments_μB_per_formula_unit": 0.0, "dimensions_of_bonding": 3, "is_polar": false, "nearest_neighbours_Å": {"V–O": 1.98, "Nd–O": 2.34}, "neighbours": {"Nd1 and Nd2": "8 O at 2.34 to 2.77 Å [more O from 3.16 Å]", "V1, V2, V3 and V4": "6 O at 1.98 to 2.08 Å [VO₆ octahedron]", "O1 and O6": "2 V at 1.98 to 2.06 Å (151 to 152° apart) and 2 Nd at 2.34 to 2.44 Å", "O2, O3, O4 and O5": "2 V at 1.99 to 2.08 Å (151 to 152° apart) and 3 Nd at 2.39 to 2.77 Å"}, "shortest_distances_of_other_pairs_Å": {"Nd–V": 3.17, "Nd–Nd": 3.76, "V–V": 3.86}, "lowest_mixture_of_other_formulas": [{"formula": "NdV2O5", "space_group": "P2_1/c", "share_of_atoms": 0.436, "formation_energy_eV_per_atom": -2.987, "structure_is_by_analogy": true}, {"formula": "Nd2O3", "space_group": "Ia-3", "share_of_atoms": 0.364, "formation_energy_eV_per_atom": -3.705, "structure_is_from": "the Materials Project"}, {"formula": "V5O6", "space_group": "P-1", "share_of_atoms": 0.2, "formation_energy_eV_per_atom": -2.315, "structure_is_from": "our own calculations"}], "energy_above_that_mixture_meV_per_atom": -106}, "measured": ["Measured on NdVO3 (perovskite, Pnma): density 6.868 g/cm³ (from unit-cell volume).", "Measured on NdVO3 (Pm-3m): volume 11.77 Å³/atom (diffraction)."], "structure": {"cell": {"a": 5.445, "b": 5.587, "c": 7.827, "alpha": 89.75, "beta": 89.77, "gamma": 88.69}, "sites": [["Nd", "2i", 0.0072, 0.5504, 0.2501], ["Nd", "2i", 0.484, 0.0532, 0.2497], ["V", "1a", 0, 0, 0], ["V", "1b", 0, 0, 0.5], ["V", "1e", 0.5, 0.5, 0], ["V", "1h", 0.5, 0.5, 0.5], ["O", "2i", 0.0886, 0.023, 0.7545], ["O", "2i", 0.2009, 0.2878, 0.4537], ["O", "2i", 0.2104, 0.2978, 0.046], ["O", "2i", 0.2936, 0.792, 0.4543], ["O", "2i", 0.2941, 0.793, 0.0449], ["O", "2i", 0.4145, 0.5246, 0.7453]], "relaxed_in": "r²SCAN+U (U = 1 eV on V)", "before_relaxation": {"source": "a calculated one from the Materials Project", "space_group": "Pnma", "cell": {"a": 5.68, "b": 7.712, "c": 5.447}, "sites": [["Nd", "4c", 0.0549, 0.25, 0.4871], ["V", "4a", 0, 0, 0], ["O", "4c", 0.471, 0.25, 0.5898], ["O", "8d", 0.1999, 0.546, 0.7078]]}}, "notes_on_the_results": {"notes": ["The crystal's structure is within 0.1 Å of space group P2_1/m.", "The crystal's relaxation began in space group Pnma with 20 atoms in the primitive cell, and didn't keep that symmetry.", "Through its 8 O, each Nd shares faces with 2 V, edges with 4 Nd and 4 V, and corners with 6 Nd and 2 V. Through its 6 O, each V shares faces with 2 Nd, edges with 4 Nd, and corners with 2 Nd and 6 V (V–O–V 151 to 152°).", "Another structure of this formula, one from the Materials Project in space group Pnma, lies 1 meV per atom above the crystal, which counts as a tie, and has nearly the same volume.", "Against the structure on which the magnetic orders were first compared, the lowest one's relaxation strains the crystal by up to 2.0% and shifts atoms by up to 0.05 Å.", "Occupations of the d shells' natural orbitals, out of 1 for each spin, with U = 1 eV on V: V3, majority 0.98, 0.96, 0.28, 0.22, 0.16 and minority 0.23, 0.20, 0.11, 0.09, 0.08; V1, majority 0.98, 0.96, 0.28, 0.21, 0.17 and minority 0.23, 0.20, 0.12, 0.09, 0.08; V2, majority 0.98, 0.96, 0.27, 0.22, 0.17 and minority 0.23, 0.20, 0.11, 0.09, 0.08; V4, majority 0.98, 0.96, 0.28, 0.22, 0.17 and minority 0.23, 0.20, 0.12, 0.09, 0.08.", "The electrons with a U may settle in several states, and this is the lowest that a search found in this cell. The orbitals with a U have less symmetry than the starting structure, and the atoms were free to follow."]}, "run_times": {"relaxation_and_ground_state": ["The learned potential PET-OMat, first guess at the structure, which DFT may not use (20 atoms): 11 s on 4 vCPUs (Intel Xeon).", "Our DFT code, r²SCAN+U single point, 11 runs (20 atoms): from 12 s (36 k-points, light settings) to 33 s (36 k-points, spin-polarised) on 4 vCPUs, summing to 4.6 min.", "Our DFT code, r²SCAN+U single point, 25 runs (spin-polarised, light settings): from 10 s (20 atoms, 36 k-points) to 1.8 min (40 atoms, 3×3×3 k-mesh) on 16 vCPUs (AMD EPYC), summing to 12 min.", "Our DFT code, r²SCAN+U search for the lowest filling of the orbitals, 2 runs (20 atoms, spin-polarised, light settings): 1.9 min (12 k-points) and 25 min (18 k-points) on 4 vCPUs.", "Our DFT code, r²SCAN+U search for the lowest filling of the orbitals (40 atoms, 8 k-points, spin-polarised, light settings): 35 s on 16 vCPUs (AMD EPYC).", "Our DFT code, r²SCAN+U relaxation, 6 runs (spin-polarised): from 47 s (20 atoms, 36 k-points, 7 steps) to 24 min (40 atoms, 3×3×3 k-mesh, 11 steps) on 4 vCPUs, summing to 34 min.", "Our DFT code, r²SCAN+U relaxation, 5 runs (spin-polarised): from 17 s (20 atoms, 168 k-points, 2 steps) to 3.6 min (40 atoms, 24 k-points, 16 steps) on 16 vCPUs (AMD EPYC), summing to 11 min.", "Our DFT code, r²SCAN+U single point with band energies, 3 runs (40 atoms, 90 k-points, spin-polarised): from 79 s (bands at 31 k-points) to 1.8 min (bands at 88 k-points) on 16 vCPUs (AMD EPYC), summing to 4.5 min.", "Together these used 12 vCPU-hours."]}}